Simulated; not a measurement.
{"material": "amorphous Hf₉₂Si₈ oxynitride with 16% N", "nominal_atomic_percent": {"Hf": 32.26, "N": 10.39, "O": 54.55, "Si": 2.81}, "how_its_cells_were_made": "The learned potential PET-MAD-S 1.6 cooled 6 melts of about 97 atoms (starting temperature 4300 to 4500 K) at 94 to 98 K/ps, with its pressure corrected to DFT's, to 45% of their starting temperature, and then to 300 K in a few ps. VASP, in r²SCAN+rVV10 without spin, then relaxed each glass's atoms and volume at 0 K. Springs kept the hot anions from pairing. So fast a quench leaves more disorder than a real glass has, and the composition may really crystallise or unmix.", "cells": 6, "density": {"method": "The volume that VASP's r²SCAN+rVV10 gave after the learned potential's quench.", "known_error": "It was 4% from the measured density (root mean square) in 45 oxide glasses and dense films.", "g_per_cm3": 9.26}, "thermal_conductivity": {"method": "Calculated by the harmonic theory of Allen and Feldman, in r²SCAN+rVV10 without spin, by our plane-wave PAW DFT code. That relaxed each cell's atoms again at its volume, to 0.003 eV/Å, and found its force constants by perturbation theory, at 500 eV and Γ. They were interpolated to 4×4×4 wavevectors, with the long-ranged forces of the Born charges. A mode's diffusivity sums its couplings to the others by the heat flux, and we gave that sum's delta function a Gaussian's standard deviation of 1.2 meV, which is four spacings of the lower half of the modes. The modes have Bose–Einstein statistics, and the structure is frozen at every temperature. Anharmonicity, the long free paths of sound waves, any electrons' heat and a film's interfaces are left out.", "known_error": "It usually reads low, and it failed its check on films. For about 55 bulk oxide glasses at room temperature, it gave a median 0.8 of the measured value, and 0.65 to 1.1 for eight in ten. About a quarter of those were measured as diffusivities, which we multiplied by our own heat capacities. For 19 oxide and nitride films the median was 0.8 too, but that range was 0.5 to 1.6, and it predicted the changes between one laboratory's films no better than assuming none. In–Zn and In–Ga–Zn oxides read 0.45 to 0.75, and no oxide of Hf or Zr could be checked. Other temperatures are nearly unchecked, and the cold values can be much lower still, as Si₃N₄'s was at 100 K.", "numerical_tests": "In tests on three to fourteen oxide cells each, other k-points, a higher cutoff or HSE06 moved the value at 300 K by under 2%. Twice the atoms moved Al₂O₃'s by 2%, and SiO₂'s by −1 ± 8%. VASP's force constants, with our own sum, agreed within 3% in two cells.", "cautions": ["Some of these results are doubtful; see the notes after them."], "at_300_k_w_per_m_k": 0.815, "its_standard_error_over_the_cells": 0.02, "by_cell_at_300_k_w_per_m_k": {"1": 0.793, "2": 0.807, "3": 0.873, "4": 0.8, "5": 0.768, "6": 0.853}, "thermal_diffusivity_at_300_k_mm2_per_s": 0.326, "by_temperature_w_per_m_k": {"100 K": 0.408, "150 K": 0.556, "200 K": 0.67, "250 K": 0.754, "300 K": 0.815, "400 K": 0.893, "500 K": 0.936, "600 K": 0.963}, "notes_on_the_results": {"cautions": ["In cells 1, 3 and 6, some interpolated modes away from Γ are imaginary, and are left out."]}}, "minimum_thermal_conductivity": {"method": "Cahill and Pohl's formula, for comparison, with the speeds of sound from Voigt's averages of VASP's r²SCAN+rVV10 elastic constants. For those a learned potential proposed how the ions follow a strain.", "known_error": "For about 75 oxides and nitrides, the value at 300 K was a median 1.0 times the measured one, and 0.7 to 1.6 for eight in ten. Such cells' Young's moduli average about a fifth under the measured ones, so the speeds are probably a tenth low.", "longitudinal_and_transverse_speeds_km_per_s": [4.98, 2.55], "at_300_k_w_per_m_k": 0.94, "at_high_temperature_w_per_m_k": 1.1}, "thermodynamics": {"method": "Our harmonic sums over the same r²SCAN+rVV10 modes of our DFT code, at constant volume.", "known_error": "They weren't checked against measurements. They leave out anharmonicity, expansion, the glass transition and the configurational entropy.", "heat_capacity_j_per_g_k": {"100 K": 0.115, "150 K": 0.169, "200 K": 0.212, "250 K": 0.245, "300 K": 0.27, "400 K": 0.302, "500 K": 0.321, "600 K": 0.333}, "vibrational_entropy_at_300_k_j_per_k_and_mole_of_atoms": 20.0, "zero_point_energy_mev_per_atom": 70.4}, "vibrations": {"method": "Our sums over the same harmonic r²SCAN+rVV10 modes and Allen–Feldman diffusivities of our DFT code, with the cells pooled. A participation ratio is 1 where all atoms share a mode's energy equally.", "known_error": "They weren't checked against measurements. In four cells of various glasses, VASP's wavenumbers agreed within about 5 cm⁻¹ (root mean square). So small a cell describes the lowest band poorly, and overstates a localised mode's participation ratio.", "columns": ["per cent of the modes", "their mean diffusivity in mm²/s", "per cent of the conductivity at 300 K", "their mean participation ratio at Γ", "per cent of the infrared intensity at Γ, by the Born charges of every cell"], "by_wavenumber_per_cm": {"0 to 100": [10.2, 0.528, 22.0, 0.23, 1.0], "100 to 200": [19.4, 0.359, 27.6, 0.28, 4.5], "200 to 300": [13.8, 0.231, 11.7, 0.32, 15.8], "300 to 400": [12.6, 0.287, 11.9, 0.31, 26.3], "400 to 500": [13.2, 0.312, 11.7, 0.32, 20.7], "500 to 600": [12.3, 0.285, 8.4, 0.29, 14.2], "600 to 700": [7.6, 0.291, 4.3, 0.27, 6.2], "700 to 800": [6.0, 0.21, 2.0, 0.18, 3.9], "800 to 900": [2.9, 0.087, 0.3, 0.08, 3.1], "900 to 1000": [1.3, 0.059, 0.1, 0.04, 2.5], "1000 to 1100": [0.6, 0.05, 0.0, 0.03, 1.4], "1100 to 1200": [0.1, 0.026, 0.0, 0.02, 0.3]}}, "dielectric_response": {"method": "Perturbation theory in r²SCAN+rVV10 by our DFT code, on a shifted 2×2×2 mesh, with the ions' part from the harmonic modes at Γ. One soft mode can dominate that part in a cell, so these are medians over every cell.", "known_error": "These weren't themselves checked against measurements. In 356 oxide cells both constants were a median 2% above those of a method in VASP, whose static constant erred by about 25% against measured oxides. That one was 1.6 to 1.8 times too high for five of nine films with much La or Zr, and only 0.4 to 0.6 of the four highest measured constants, those of Nb₂O₅, SrTa₂O₆, LaLuO₃ and a bismuth borate.", "electronic_dielectric_constant": 4.72, "static_dielectric_constant": 22.1, "mean_born_charges_e": {"Hf": 4.94, "N": -3.09, "O": -2.52, "Si": 3.58}}, "run_times": ["r²SCAN+rVV10 relaxation, perturbation theory with a field and Allen–Feldman sums in our DFT code, 6 runs (97 atoms): 729 to 824 s each on 16 vCPUs (AMD EPYC)."]}